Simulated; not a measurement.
{"material": "amorphous La₀.₉Al₀.₁O₁.₅ on 3C-SiC", "family": "amorphous insulators on silicon, germanium and other cubic channels", "design": {"channel": "3C-SiC", "host": "La", "guest": "Al", "share": 0.1, "nitrogen": 0}, "what": "one periodic stack of amorphous La₀.₉Al₀.₁O₁.₅ and 3C-SiC(001), with two interfaces", "formula": "Al3La27C60O65Si70", "method": "A stack is periodic, with two abrupt interfaces on 3C-SiC(001), and has no native oxide, interlayer, hydrogen or fixed charge. Both of the channel's faces end in Si. The insulator has just enough extra anions to take the electrons of the faces' cut bonds. The insulator was melted and quenched between the faces by the learned potential PET-MAD, with every mass set to 25 u, under restraints that keep the channel whole, its back bonds free of anions, the anions apart and the film unpolarised. Then r²SCAN relaxed it for up to about eight steps at one k-point, with the channel's inner planes held, and lined up the two sides by the potentials at their atoms. The insulator's edges are medians over 6 cells of the glass alone, which PET-MAD quenched and r²SCAN relaxed. They are from PBE0 with 1/ε∞ of exact exchange, in one snapshot of PET-MAD's zero-point and 300 K vibrations. The channel's edges are HSE06's at r²SCAN's lattice, with the valence edge raised as spin–orbit coupling raises r²SCAN's. The code is our DFT code, but for the channel's lattice and spin–orbit shift and the glass's ε∞, which are VASP's.", "check_against_measurements": {"summary": "This method failed its check, against internal photoemission from one group on 12 channels and photoemission from seven groups on silicon. Between channels, a change in the insulator's conduction edge over the channel's valence edge was 0.68 eV off (root mean square), where 0.5 was allowed and predicting no change gives 0.70. A change of insulator was 0.69 eV off for electrons, against 0.64, and 0.87 for holes, against 0.92. Without silica, both were about twice as far off as predicting no change. Against internal photoemission, the conduction edges of insulators other than silica lay 0.5 eV too low on silicon, on average, and 0.5 eV too high on germanium. Barriers for holes were 0.7 eV too high on average, and Al₂O₃'s and HfO₂'s on silicon 0.9 to 2.3 eV too high. Nine of the alloy channels weren't compared, SiGe among them. The channel's gap, which the barrier for electrons subtracts, is unchecked, as are the density, the permittivity and the bonds.", "properties": {}}, "caveats": ["The potential feels no long-range field, and it sets where the ions near the interface end up, and so the interface's dipole. Melting eight pairs again in r²SCAN moved their mean barriers by up to 0.7 eV, and the standard errors leave that out.", "A stack has a gap if r²SCAN gives it over 0.3 eV at its one k-point. The others are averaged in, and the mean is unsound if they are the majority.", "By our own rule, a cell is partly crystallised if its cations' strongest Bragg peak is over half a perfect crystal's. Glassy ones have 0.15 to 0.4 of it, and some lie between.", "The hybrid's gaps of these glasses can miss those of real films by about 2 eV either way. Silica's is 9.9 eV against a measured 8.9 (Afanas'ev and Stesmans, 2000)."], "this_stack": {"electron_barrier_ev": 2.795, "hole_barrier_ev": 0.262, "r2scan_gap_at_one_k_point_ev": 2.192}, "mean_of_all_stacks": {"electron_barrier_ev": 2.943, "hole_barrier_ev": 0.115, "percent_with_a_gap": 100.0}, "partly_crystallised": false, "strongest_bragg_peak_of_the_cations": 0.339, "mean_atom_of_the_channel_faces": {"bonds_to_insulator_anions": 2.0, "bonds_to_insulator_cations": 0.0, "bonds_along_the_face": 0.0, "share_with_under_four_bonds": 0.0}, "largest_force_left_ev_angstrom": 0.125, "quench_ps": 13.8, "structure_from_learned_potential": {"lattice_angstrom": [[8.708, 4.354, 0.0], [-4.354, 8.708, 0.0], [0.0, 0.0, 30.904]], "sites_fractional": [["Si", 0.019, 0.0056, 0.417], ["Si", 0.3026, 0.099, 0.4207], ["Si", 0.1627, 0.3976, 0.4268], ["Si", 0.5228, 0.4953, 0.4297], ["Si", 0.3685, 0.784, 0.4281], ["Si", 0.7262, 0.9148, 0.4295], ["Si", 0.5939, 0.1975, 0.4221], ["Si", 0.8817, 0.2937, 0.4185], ["Si", 0.8055, 0.6034, 0.4194], ["Si", 0.0858, 0.6975, 0.4156], ["C", 0.246, 0.255, 0.3903], ["C", 0.3495, 0.9427, 0.3896], ["C", 0.4449, 0.6419, 0.3932], ["C", 0.5501, 0.3506, 0.3889], ["C", 0.6521, 0.047, 0.3899], ["C", 0.75, 0.7584, 0.3902], ["C", 0.8451, 0.4498, 0.3858], ["C", 0.9491, 0.1501, 0.385], ["C", 0.0504, 0.8515, 0.3838], ["C", 0.141, 0.5436, 0.3866], ["Si", 0.1007, 0.2025, 0.3515], ["Si", 0.2033, 0.8992, 0.3508], ["Si", 0.2991, 0.5947, 0.3535], ["Si", 0.3979, 0.3033, 0.3535], ["Si", 0.5013, 0.9955, 0.3536], ["Si", 0.596, 0.7017, 0.3548], ["Si", 0.6956, 0.3996, 0.3513], ["Si", 0.7979, 0.0981, 0.3514], ["Si", 0.8967, 0.8022, 0.351], ["Si", 0.9959, 0.4973, 0.3504], ["C", 0.15, 0.05, 0.317], ["C", 0.45, 0.15, 0.317], ["C", 0.35, 0.45, 0.317], ["C", 0.65, 0.55, 0.317], ["C", 0.55, 0.85, 0.317], ["C", 0.85, 0.95, 0.317], ["C", 0.75, 0.25, 0.317], ["C", 0.05, 0.35, 0.317], ["C", 0.95, 0.65, 0.317], ["C", 0.25, 0.75, 0.317], ["Si", 0.0, 0.0, 0.2818], ["Si", 0.3, 0.1, 0.2818], ["Si", 0.2, 0.4, 0.2818], ["Si", 0.5, 0.5, 0.2818], ["Si", 0.4, 0.8, 0.2818], ["Si", 0.7, 0.9, 0.2818], ["Si", 0.6, 0.2, 0.2818], ["Si", 0.9, 0.3, 0.2818], ["Si", 0.8, 0.6, 0.2818], ["Si", 0.1, 0.7, 0.2818], ["C", 0.25, 0.25, 0.2466], ["C", 0.35, 0.95, 0.2466], ["C", 0.45, 0.65, 0.2466], ["C", 0.55, 0.35, 0.2466], ["C", 0.65, 0.05, 0.2466], ["C", 0.75, 0.75, 0.2466], ["C", 0.85, 0.45, 0.2466], ["C", 0.95, 0.15, 0.2466], ["C", 0.05, 0.85, 0.2466], ["C", 0.15, 0.55, 0.2466], ["Si", 0.1, 0.2, 0.2113], ["Si", 0.2, 0.9, 0.2113], ["Si", 0.3, 0.6, 0.2113], ["Si", 0.4, 0.3, 0.2113], ["Si", 0.5, 1.0, 0.2113], ["Si", 0.6, 0.7, 0.2113], ["Si", 0.7, 0.4, 0.2113], ["Si", 0.8, 0.1, 0.2113], ["Si", 0.9, 0.8, 0.2113], ["Si", 1.0, 0.5, 0.2113], ["C", 0.15, 0.05, 0.1761], ["C", 0.45, 0.15, 0.1761], ["C", 0.35, 0.45, 0.1761], ["C", 0.65, 0.55, 0.1761], ["C", 0.55, 0.85, 0.1761], ["C", 0.85, 0.95, 0.1761], ["C", 0.75, 0.25, 0.1761], ["C", 0.05, 0.35, 0.1761], ["C", 0.95, 0.65, 0.1761], ["C", 0.25, 0.75, 0.1761], ["Si", 0.0, 0.0, 0.1409], ["Si", 0.3, 0.1, 0.1409], ["Si", 0.2, 0.4, 0.1409], ["Si", 0.5, 0.5, 0.1409], ["Si", 0.4, 0.8, 0.1409], ["Si", 0.7, 0.9, 0.1409], ["Si", 0.6, 0.2, 0.1409], ["Si", 0.9, 0.3, 0.1409], ["Si", 0.8, 0.6, 0.1409], ["Si", 0.1, 0.7, 0.1409], ["C", 0.25, 0.25, 0.1057], ["C", 0.35, 0.95, 0.1057], ["C", 0.45, 0.65, 0.1057], ["C", 0.55, 0.35, 0.1057], ["C", 0.65, 0.05, 0.1057], ["C", 0.75, 0.75, 0.1057], ["C", 0.85, 0.45, 0.1057], ["C", 0.95, 0.15, 0.1057], ["C", 0.05, 0.85, 0.1057], ["C", 0.15, 0.55, 0.1057], ["Si", 0.1009, 0.2016, 0.0709], ["Si", 0.2017, 0.8935, 0.0724], ["Si", 0.2979, 0.5961, 0.0701], ["Si", 0.4011, 0.2982, 0.0718], ["Si", 0.5005, 0.9988, 0.0727], ["Si", 0.6011, 0.7005, 0.0709], ["Si", 0.7044, 0.4033, 0.0695], ["Si", 0.7991, 0.1047, 0.0723], ["Si", 0.9001, 0.7989, 0.0712], ["Si", 0.001, 0.5003, 0.0671], ["C", 0.1542, 0.0449, 0.0398], ["C", 0.4536, 0.1464, 0.0374], ["C", 0.3521, 0.4443, 0.035], ["C", 0.656, 0.5551, 0.0326], ["C", 0.548, 0.8525, 0.0367], ["C", 0.8448, 0.9537, 0.039], ["C", 0.7562, 0.2527, 0.034], ["C", 0.0531, 0.347, 0.0292], ["C", 0.9527, 0.6555, 0.0312], ["C", 0.2485, 0.7455, 0.0341], ["Si", 0.9996, 0.9998, 0.0097], ["Si", 0.3066, 0.0779, 0.0061], ["Si", 0.2198, 0.3686, 0.9971], ["Si", 0.5018, 0.5007, 0.002], ["Si", 0.4024, 0.7943, 0.0027], ["Si", 0.6935, 0.9198, 0.0041], ["Si", 0.6014, 0.2037, 0.004], ["Si", 0.9055, 0.274, 0.9933], ["Si", 0.7966, 0.6336, 0.996], ["Si", 0.1001, 0.7211, 0.9944], ["La", 0.1233, 0.8423, 0.7866], ["O", 0.4412, 0.796, 0.4733], ["La", 0.0219, 0.4729, 0.906], ["O", 0.9659, 0.1592, 0.6839], ["La", 0.8526, 0.049, 0.523], ["O", 0.2354, 0.4398, 0.951], ["La", 0.5572, 0.4062, 0.8112], ["O", 0.3935, 0.29, 0.7718], ["O", 0.2721, 0.4081, 0.8608], ["O", 0.6081, 0.6646, 0.5668], ["O", 0.619, 0.1802, 0.6967], ["O", 0.5474, 0.3484, 0.9773], ["La", 0.1808, 0.2119, 0.8177], ["O", 0.9758, 0.9124, 0.7281], ["La", 0.6766, 0.4332, 0.6872], ["O", 0.2096, 0.7433, 0.4475], ["O", 0.6758, 0.558, 0.4495], ["O", 0.2298, 0.8029, 0.8546], ["La", 0.9652, 0.3668, 0.5971], ["O", 0.9133, 0.6076, 0.8549], ["La", 0.6499, 0.4594, 0.5321], ["La", 0.0972, 0.9323, 0.8985], ["O", 0.8816, 0.525, 0.5416], ["La", 0.74, 0.7209, 0.892], ["O", 0.0417, 0.8738, 0.9791], ["O", 0.9496, 0.6497, 0.4459], ["La", 0.8133, 0.7429, 0.5987], ["Al", 0.0339, 0.9937, 0.6805], ["O", 0.7413, 0.6792, 0.6771], ["O", 0.002, 0.5975, 0.6187], ["O", 0.5496, 0.4953, 0.8821], ["La", 0.1549, 0.9662, 0.5858], ["O", 0.0591, 0.1635, 0.5577], ["O", 0.4276, 0.619, 0.7841], ["O", 0.1615, 0.3799, 0.6644], ["O", 0.9083, 0.434, 0.7073], ["La", 0.9159, 0.4631, 0.7904], ["O", 0.7349, 0.785, 0.9762], ["O", 0.7427, 0.2445, 0.4475], ["O", 0.8537, 0.9294, 0.8957], ["O", 0.8692, 0.3232, 0.9455], ["O", 0.3259, 0.7915, 0.6077], ["O", 0.18, 0.4513, 0.5629], ["La", 0.595, 0.1733, 0.6028], ["La", 0.4067, 0.2808, 0.907], ["O", 0.022, 0.0215, 0.8295], ["O", 0.6992, 0.9605, 0.5753], ["O", 0.3507, 0.939, 0.9769], ["O", 0.28, 0.0945, 0.8802], ["O", 0.0139, 0.3342, 0.4476], ["La", 0.5039, 0.8608, 0.5407], ["O", 0.7016, 0.5392, 0.7672], ["La", 0.4577, 0.9703, 0.8374], ["La", 0.985, 0.6684, 0.689], ["O", 0.6693, 0.9246, 0.4781], ["O", 0.446, 0.4822, 0.6838], ["O", 0.2176, 0.4545, 0.4719], ["O", 0.1391, 0.6787, 0.9454], ["O", 0.1563, 0.0525, 0.4469], ["O", 0.1015, 0.3083, 0.7538], ["O", 0.628, 0.9432, 0.7779], ["Al", 0.3183, 0.8348, 0.664], ["O", 0.4581, 0.3613, 0.5755], ["O", 0.5699, 0.1746, 0.8636], ["La", 0.313, 0.5291, 0.6231], ["O", 0.9656, 0.1229, 0.9773], ["O", 0.0751, 0.6204, 0.7618], ["O", 0.9834, 0.3112, 0.8531], ["O", 0.6468, 0.0614, 0.9767], ["O", 0.9756, 0.8958, 0.6374], ["O", 0.4629, 0.889, 0.6925], ["La", 0.8142, 0.1487, 0.8671], ["O", 0.4764, 0.4276, 0.4748], ["O", 0.2385, 0.6913, 0.687], ["O", 0.5204, 0.8013, 0.8824], ["La", 0.2997, 0.2832, 0.5265], ["O", 0.2972, 0.0062, 0.7792], ["O", 0.4526, 0.6487, 0.9757], ["La", 0.5862, 0.7394, 0.7386], ["La", 0.0771, 0.6192, 0.5209], ["O", 0.7322, 0.2317, 0.5458], ["O", 0.8892, 0.959, 0.4465], ["La", 0.2823, 0.4988, 0.7391], ["O", 0.8361, 0.5769, 0.9496], ["O", 0.994, 0.8403, 0.5448], ["O", 0.2634, 0.21, 0.977], ["O", 0.7648, 0.2513, 0.7957], ["O", 0.3815, 0.0706, 0.5623], ["O", 0.2153, 0.9916, 0.6701], ["Al", 0.0399, 0.3141, 0.7003], ["La", 0.7841, 0.089, 0.7436], ["O", 0.4462, 0.147, 0.4482], ["La", 0.3562, 0.6302, 0.8886], ["La", 0.3984, 0.1103, 0.7192], ["O", 0.7352, 0.3677, 0.6201]]}, "structure_after_r2scan": {"lattice_angstrom": [[8.708, 4.354, 0.0], [-4.354, 8.708, 0.0], [0.0, 0.0, 30.904]], "sites_fractional": [["Si", 0.0185, 0.0054, 0.4169], ["Si", 0.3028, 0.0997, 0.4201], ["Si", 0.1643, 0.4006, 0.4263], ["Si", 0.523, 0.4955, 0.4302], ["Si", 0.3716, 0.7844, 0.4281], ["Si", 0.7249, 0.9178, 0.429], ["Si", 0.5948, 0.198, 0.4219], ["Si", 0.8843, 0.2947, 0.4177], ["Si", 0.8066, 0.6042, 0.4193], ["Si", 0.0876, 0.698, 0.4159], ["C", 0.2465, 0.256, 0.3898], ["C", 0.3502, 0.9431, 0.3891], ["C", 0.4455, 0.6421, 0.3929], ["C", 0.5507, 0.3514, 0.3888], ["C", 0.6522, 0.0483, 0.3889], ["C", 0.7503, 0.7592, 0.3899], ["C", 0.846, 0.4508, 0.3853], ["C", 0.9498, 0.1501, 0.3845], ["C", 0.0507, 0.8517, 0.3836], ["C", 0.1416, 0.5452, 0.3859], ["Si", 0.1013, 0.2029, 0.3517], ["Si", 0.2036, 0.8991, 0.3511], ["Si", 0.2997, 0.5953, 0.3538], ["Si", 0.3987, 0.3037, 0.3538], ["Si", 0.5014, 0.996, 0.3537], ["Si", 0.5962, 0.7016, 0.3552], ["Si", 0.6959, 0.4001, 0.3516], ["Si", 0.7983, 0.0983, 0.3515], ["Si", 0.897, 0.8027, 0.3514], ["Si", 0.9966, 0.4979, 0.3506], ["C", 0.15, 0.05, 0.317], ["C", 0.45, 0.15, 0.317], ["C", 0.35, 0.45, 0.317], ["C", 0.65, 0.55, 0.317], ["C", 0.55, 0.85, 0.317], ["C", 0.85, 0.95, 0.317], ["C", 0.75, 0.25, 0.317], ["C", 0.05, 0.35, 0.317], ["C", 0.95, 0.65, 0.317], ["C", 0.25, 0.75, 0.317], ["Si", 0.0, 0.0, 0.2818], ["Si", 0.3, 0.1, 0.2818], ["Si", 0.2, 0.4, 0.2818], ["Si", 0.5, 0.5, 0.2818], ["Si", 0.4, 0.8, 0.2818], ["Si", 0.7, 0.9, 0.2818], ["Si", 0.6, 0.2, 0.2818], ["Si", 0.9, 0.3, 0.2818], ["Si", 0.8, 0.6, 0.2818], ["Si", 0.1, 0.7, 0.2818], ["C", 0.25, 0.25, 0.2466], ["C", 0.35, 0.95, 0.2466], ["C", 0.45, 0.65, 0.2466], ["C", 0.55, 0.35, 0.2466], ["C", 0.65, 0.05, 0.2466], ["C", 0.75, 0.75, 0.2466], ["C", 0.85, 0.45, 0.2466], ["C", 0.95, 0.15, 0.2466], ["C", 0.05, 0.85, 0.2466], ["C", 0.15, 0.55, 0.2466], ["Si", 0.1, 0.2, 0.2113], ["Si", 0.2, 0.9, 0.2113], ["Si", 0.3, 0.6, 0.2113], ["Si", 0.4, 0.3, 0.2113], ["Si", 0.5, 1.0, 0.2113], ["Si", 0.6, 0.7, 0.2113], ["Si", 0.7, 0.4, 0.2113], ["Si", 0.8, 0.1, 0.2113], ["Si", 0.9, 0.8, 0.2113], ["Si", 1.0, 0.5, 0.2113], ["C", 0.15, 0.05, 0.1761], ["C", 0.45, 0.15, 0.1761], ["C", 0.35, 0.45, 0.1761], ["C", 0.65, 0.55, 0.1761], ["C", 0.55, 0.85, 0.1761], ["C", 0.85, 0.95, 0.1761], ["C", 0.75, 0.25, 0.1761], ["C", 0.05, 0.35, 0.1761], ["C", 0.95, 0.65, 0.1761], ["C", 0.25, 0.75, 0.1761], ["Si", 0.0, 0.0, 0.1409], ["Si", 0.3, 0.1, 0.1409], ["Si", 0.2, 0.4, 0.1409], ["Si", 0.5, 0.5, 0.1409], ["Si", 0.4, 0.8, 0.1409], ["Si", 0.7, 0.9, 0.1409], ["Si", 0.6, 0.2, 0.1409], ["Si", 0.9, 0.3, 0.1409], ["Si", 0.8, 0.6, 0.1409], ["Si", 0.1, 0.7, 0.1409], ["C", 0.25, 0.25, 0.1057], ["C", 0.35, 0.95, 0.1057], ["C", 0.45, 0.65, 0.1057], ["C", 0.55, 0.35, 0.1057], ["C", 0.65, 0.05, 0.1057], ["C", 0.75, 0.75, 0.1057], ["C", 0.85, 0.45, 0.1057], ["C", 0.95, 0.15, 0.1057], ["C", 0.05, 0.85, 0.1057], ["C", 0.15, 0.55, 0.1057], ["Si", 0.1009, 0.2017, 0.0706], ["Si", 0.2014, 0.894, 0.0719], ["Si", 0.2975, 0.5963, 0.0695], ["Si", 0.4007, 0.2989, 0.0713], ["Si", 0.5003, 0.9993, 0.0723], ["Si", 0.6011, 0.7011, 0.0703], ["Si", 0.7044, 0.404, 0.0689], ["Si", 0.7991, 0.1058, 0.0718], ["Si", 0.9, 0.7989, 0.0705], ["Si", 0.0009, 0.5005, 0.0666], ["C", 0.1543, 0.0455, 0.0397], ["C", 0.4534, 0.1472, 0.0374], ["C", 0.3515, 0.4445, 0.0347], ["C", 0.6557, 0.556, 0.0325], ["C", 0.5475, 0.8533, 0.0366], ["C", 0.8451, 0.9547, 0.0391], ["C", 0.7561, 0.254, 0.0335], ["C", 0.0534, 0.3465, 0.0301], ["C", 0.9521, 0.6556, 0.0305], ["C", 0.248, 0.7464, 0.034], ["Si", 0.9992, 0.0012, 0.0094], ["Si", 0.3068, 0.0791, 0.0056], ["Si", 0.2173, 0.3681, 0.9967], ["Si", 0.501, 0.5025, 0.0018], ["Si", 0.4015, 0.7941, 0.0022], ["Si", 0.6934, 0.9214, 0.0043], ["Si", 0.6006, 0.2051, 0.0035], ["Si", 0.9079, 0.2774, 0.9926], ["Si", 0.7955, 0.6341, 0.9947], ["Si", 0.1005, 0.7228, 0.9933], ["La", 0.106, 0.8723, 0.7869], ["O", 0.4459, 0.7937, 0.4728], ["La", 0.0263, 0.4908, 0.9044], ["O", 0.9749, 0.1942, 0.6779], ["La", 0.8432, 0.0729, 0.5208], ["O", 0.2237, 0.4395, 0.951], ["La", 0.5669, 0.4114, 0.8053], ["O", 0.3915, 0.3134, 0.7673], ["O", 0.2585, 0.4278, 0.8593], ["O", 0.5975, 0.6877, 0.5682], ["O", 0.6158, 0.2123, 0.6868], ["O", 0.547, 0.3498, 0.9769], ["La", 0.1748, 0.2378, 0.8152], ["O", 0.9732, 0.9497, 0.7256], ["La", 0.683, 0.4588, 0.6824], ["O", 0.2119, 0.7467, 0.4468], ["O", 0.6763, 0.5591, 0.4486], ["O", 0.2297, 0.8427, 0.8522], ["La", 0.969, 0.3941, 0.5981], ["O", 0.9194, 0.6396, 0.8523], ["La", 0.6493, 0.4789, 0.5352], ["La", 0.1031, 0.9609, 0.8994], ["O", 0.8816, 0.5408, 0.539], ["La", 0.749, 0.7456, 0.8916], ["O", 0.0416, 0.876, 0.9789], ["O", 0.9506, 0.6511, 0.4451], ["La", 0.8046, 0.772, 0.5985], ["Al", 0.0365, 0.0259, 0.6778], ["O", 0.7449, 0.7132, 0.6744], ["O", 0.0092, 0.6303, 0.6138], ["O", 0.5459, 0.4979, 0.8763], ["La", 0.1466, 0.9948, 0.5831], ["O", 0.0525, 0.192, 0.555], ["O", 0.4167, 0.6379, 0.7894], ["O", 0.1867, 0.4083, 0.667], ["O", 0.918, 0.4664, 0.6969], ["La", 0.9143, 0.495, 0.7879], ["O", 0.7349, 0.788, 0.9761], ["O", 0.7458, 0.2438, 0.4461], ["O", 0.86, 0.9536, 0.8962], ["O", 0.8803, 0.3301, 0.9448], ["O", 0.3146, 0.8122, 0.6022], ["O", 0.1852, 0.4778, 0.563], ["La", 0.5878, 0.1897, 0.6025], ["La", 0.407, 0.3072, 0.9043], ["O", 0.0159, 0.0524, 0.8305], ["O", 0.6928, 0.9798, 0.5735], ["O", 0.3508, 0.9396, 0.9768], ["O", 0.2801, 0.1233, 0.878], ["O", 0.0167, 0.3348, 0.4464], ["La", 0.4967, 0.8802, 0.5401], ["O", 0.7008, 0.5618, 0.7609], ["La", 0.4521, 0.9998, 0.832], ["La", 0.9903, 0.702, 0.6854], ["O", 0.6637, 0.937, 0.4765], ["O", 0.4678, 0.5608, 0.6885], ["O", 0.22, 0.4617, 0.4703], ["O", 0.139, 0.6825, 0.9447], ["O", 0.1568, 0.0528, 0.4457], ["O", 0.0935, 0.344, 0.7526], ["O", 0.5905, 0.9934, 0.7628], ["Al", 0.3153, 0.8623, 0.6581], ["O", 0.4531, 0.3835, 0.5792], ["O", 0.5706, 0.1953, 0.8586], ["La", 0.3234, 0.5585, 0.6217], ["O", 0.9651, 0.1249, 0.9775], ["O", 0.0735, 0.6508, 0.7594], ["O", 0.9735, 0.3402, 0.8493], ["O", 0.6453, 0.0621, 0.9769], ["O", 0.9706, 0.9271, 0.6359], ["O", 0.4695, 0.9137, 0.6806], ["La", 0.8162, 0.1696, 0.8643], ["O", 0.4785, 0.4278, 0.4751], ["O", 0.2376, 0.725, 0.6847], ["O", 0.5419, 0.8192, 0.8677], ["La", 0.2997, 0.3056, 0.5275], ["O", 0.2811, 0.0301, 0.7758], ["O", 0.4533, 0.6498, 0.9761], ["La", 0.5758, 0.7567, 0.7291], ["La", 0.0729, 0.6459, 0.5241], ["O", 0.7102, 0.2453, 0.542], ["O", 0.8876, 0.9602, 0.4457], ["La", 0.2815, 0.5277, 0.7381], ["O", 0.8305, 0.5807, 0.9477], ["O", 0.9875, 0.8683, 0.5423], ["O", 0.2646, 0.2106, 0.9766], ["O", 0.7681, 0.2714, 0.7882], ["O", 0.3768, 0.0915, 0.5607], ["O", 0.2161, 0.0189, 0.6659], ["Al", 0.0492, 0.3445, 0.6979], ["La", 0.7775, 0.1149, 0.7353], ["O", 0.4462, 0.1478, 0.4467], ["La", 0.3669, 0.6501, 0.8654], ["La", 0.4051, 0.1208, 0.7175], ["O", 0.7346, 0.4032, 0.6129]]}, "definitions": "The barrier for holes is the channel's valence edge less the insulator's, and that for electrons is the insulator's conduction edge less the channel's. By our own rule, the glass's valence edge passes over one filled level for every 20 anions, which in oxides usually puts it 0.2 to 0.7 eV under the highest, and with nitrogen can put it further. Its conduction edge passes over up to as many empty levels that are spread over fewer than ten atoms.", "run_times": ["r²SCAN and HSE06 on the channel's crystal in our DFT code (8 atoms): 9 s on 16 vCPUs (AMD EPYC).", "melt, quench and vibrations of the glass with PET-MAD, 6 runs (95 atoms): 807 to 944 s each on 4 vCPUs (Intel Xeon).", "r²SCAN relaxation of the glass in our DFT code, 6 runs (95 atoms): 131 to 1,472 s each on 16 vCPUs (AMD EPYC, Intel Xeon).", "levels of the glass in our DFT code, once with HSE06 and twice with dielectric-dependent PBE0, 6 runs (95 atoms): 270 to 1,296 s each on 16 vCPUs (AMD EPYC, Intel Xeon).", "melt and quench of the insulator on the channel with PET-MAD, 10 runs (225 atoms): 466 to 1,820 s each on 16 vCPUs (AMD EPYC, Intel Xeon).", "r²SCAN relaxation of the stack in our DFT code, 10 runs (225 atoms): 111 to 300 s each on 16 vCPUs (AMD EPYC, Intel Xeon)."]}